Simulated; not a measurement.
{"formula": "Cs2Pu3RuO12", "space_group": "C2/m", "property": "band gap", "method": {"name": "HSE06, without phonons or spin–orbit coupling", "program": "dft", "known_error": "We have no test on such magnets, and in our tests on four magnetic dioxides of actinides HSE06 missed the measured gap by 0.3 eV on average."}, "notes": ["The least direct gap is taken within one spin.", "HSE06 with spin–orbit coupling isn't set up here for magnets.", "Spin–orbit coupling, which is left out, splits a partly filled f shell, and may change this gap markedly.", "Coordinates of k are in the reciprocal axes of the conventional cell.", "The remaining notes are on the crystal's structure and ground state.", "A partly filled 5f shell has several states in r²SCAN, and a calculation can end in one that is up to 0.1 eV per atom above the lowest, with another gap and another ranking of the magnetic orders. An order of the 5f electrons can distort a crystal far more here than it really does: in our tests it strained a cubic one by 3.5%.", "r²SCAN puts the filled 5f levels of plutonium too high and the empty ones too low, so the real gap may be much wider than r²SCAN's, as it was by 1.5 to 2 eV in our tests of three dioxides.", "r²SCAN can choose the wrong magnetic order, or give one to a crystal that really has none."], "caution": "Some of these results are doubtful; see the notes after them.", "structure": {"cell": {"a": 13.035, "b": 7.816, "c": 7.411, "beta": 122.83}, "sites": [["Cs", "4i", 0.379, 0, 0.1435], ["Pu", "2a", 0, 0, 0], ["Pu", "4f", 0.25, 0.25, 0.5], ["Ru", "2c", 0, 0, 0.5], ["O", "4i", 0.0614, 0, 0.8117], ["O", "4i", 0.3194, 0, 0.5509], ["O", "8j", 0.1163, 0.1747, 0.5625], ["O", "8j", 0.1354, 0.2042, 0.1918]], "relaxed_in": "r²SCAN", "starting_structure": "a calculated one from the Alexandria database"}, "values": {"band_gap_eV": 1.79, "gap_type": "indirect, but nearly direct", "valence_top_at": "zone-boundary point k = (0, 0, 0.5)", "conduction_bottom_at": "zone-boundary point k = (1, 0, −0.5)", "least_direct_gap_eV": 1.81, "least_direct_gap_at": "zone-boundary point k = (1, 0, −0.5)", "band_gap_with_spin_orbit_eV": null}, "ground_state": {"method": "r²SCAN", "program": "dft", "energy_above_hull_meV_per_atom": 75, "band_gap_eV": 0.26, "magnetic_order": "ferromagnetic"}, "notes_on_the_results": {"notes": ["Both edges belong to the majority spin.", "HSE06's state is the lower of two that were found with the d or f orbitals filled differently, by 23 meV per atom.", "HSE06 can hold up moments and open a false gap in a compound of a 4d or 5d metal that is really a metal, as many ruthenates and molybdates are.", "The remaining notes are on the crystal's structure and ground state.", "The crystal's relaxation began in space group R-3m with 18 atoms in the primitive cell, and didn't keep that symmetry.", "The ground state's moments on plutonium are the spins alone, without the orbital moments that spin–orbit coupling brings. The real moments on plutonium, and their order, may be quite different, or they may vanish.", "The ground state leaves out spin–orbit coupling, which is strong on Ru, and can change or remove the moments, and with them the order and any gap.", "A further run with spin–orbit coupling ended with markedly other moments than the ground state's, which may or may not be the coupling's doing."]}, "run_times": {"this_property": ["HSE06 single point with band energies, 2 runs (18 atoms, 3×3×3 k-mesh, bands at 5 k-points, spin-polarised): 7.0 to 11 min each on 16 vCPUs (Intel Xeon).", "PBEsol+U single point, 2 runs (18 atoms, 2×2×2 k-mesh, spin-polarised): 32 to 52 s each on 4 vCPUs (Intel Xeon).", "PBEsol+U search for the lowest filling of the orbitals (18 atoms, 2×2×2 k-mesh, spin-polarised, light settings): 3.6 min on 4 vCPUs (Intel Xeon).", "Together these used 5.1 vCPU-hours."]}}